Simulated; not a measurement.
{"formula": "AgPuSe2", "space_group": "P-42_1m", "property": "orbital make-up of the electronic states", "method": {"name": "r²SCAN+rVV10, with Löwdin's projections of the states", "program": "our DFT code", "known_error": "In our tests on 61 crystals, our DFT code and VASP agreed within 0.05 eV on a centre and 1 point on a share nine times in ten, but another choice of orbitals often changes a share by 10 to 60% of itself, and typically moves a centre by 0.1 eV, or by 0.3 for an early metal's d and 0.7 for a metal's p."}, "notes": ["Our DFT code projects the states on free atoms' orbitals, made orthogonal by Löwdin's method, and our own script averages over energy, so counts and shares are approximate.", "A shell's centre is the mean energy of the middle 80% of its filled states, over all its element's atoms, and its marks are the means around their 10% and 90% points. Its count includes its share of the bonds, so a formally empty shell has one too.", "Energies are from the valence-band top, and states are counted down to −12 eV, or −17 for Pu 6d and Se 4p. A shell may have gaps between its marks, so its centre is a mean and needn't be a level. Weight in a distant band can pull a mark far out, and the centre too.", "In reality the 5f states of Pu are much changed by spin–orbit coupling and by correlation, which are left out, so their figures are only a rough guide.", "The shares of the highest filled and the lowest empty state are means over any states that are degenerate with them. Those within 0.3 eV can differ, since a flatter band nearby can outweigh that state.", "The rest of the states lies in shells that aren't named, such as most elements' outer s, or in no orbital, as between the atoms. Most metals' empty p shells aren't projected on, so their neighbours' counts and shares take in part of that weight.", "The d shell of Pu is wide enough to take in part of the neighbours' states, so its weight in the filled states can be too high.", "These states are calculated without spin–orbit coupling, which would split Se 4p, and could mix or swap the make-up of the band edges.", "The remaining notes are on the crystal's structure and ground state.", "A partly filled 5f shell has several states in r²SCAN, and a calculation can end in one that is up to 0.1 eV per atom above the lowest, with another gap and another ranking of the magnetic orders.", "r²SCAN puts the filled 5f levels of plutonium too high and the empty ones too low, so the real gap may be much wider than r²SCAN's.", "The ground state's two gaps alone don't show whether spin–orbit coupling has inverted the bands.", "With spin–orbit coupling a gap in r²SCAN+rVV10 is usually too narrow, unless the bands are inverted, so it needn't be nearer the real one than the gap without.", "r²SCAN+rVV10 can choose the wrong magnetic order, or give one to a crystal that really has none."], "caution": "The crystal's structure or ground state is in some doubt; see the notes after the results.", "values": {"filled_shells": {"Ag 4d": {"electrons_per_atom": 9.8, "centre_eV": -4.06, "lower_mark_eV": -4.9, "upper_mark_eV": -2.4}, "Pu 6d": {"electrons_per_atom": 2.1, "centre_eV": null, "lower_mark_eV": null, "upper_mark_eV": -1.7}, "Pu 5f": {"electrons_per_atom": 5.4, "centre_eV": -0.75, "lower_mark_eV": -2.0, "upper_mark_eV": -0.2}, "Se 4p": {"electrons_per_atom": 4.5, "centre_eV": -2.96, "lower_mark_eV": -4.8, "upper_mark_eV": -1.2}}, "shares_within_0.3_eV_of_the_valence_band_top_percent": {"Pu 5f": 92, "Se 4p": 5, "Ag 4d": 1, "Pu 6d": 1, "the rest": 1}, "shares_within_0.3_eV_of_the_conduction_band_bottom_percent": {"Pu 5f": 90, "Pu 6d": 5, "Se 4p": 3, "the rest": 2}, "shares_of_the_highest_filled_state_percent": {"Pu 5f": 72, "Se 4p": 24, "Ag 4d": 1, "Pu 6d": 1, "the rest": 3}, "shares_of_the_lowest_empty_state_percent": {"Pu 5f": 68, "Pu 6d": 8, "Se 4p": 1, "the rest": 23}, "other_spins_edge_below_the_valence_band_top_eV": 0.45, "other_spins_edge_above_the_conduction_band_bottom_eV": 0.6, "top_and_bottom_have_opposite_spins": false}, "structure": {"cell": {"a": 6.842, "c": 4.349}, "sites": [["Ag", "2a", 0, 0, 0], ["Pu", "2c", 0, 0.5, 0.2227], ["Se", "4e", 0.2012, 0.7012, 0.73]], "relaxed_in": "r²SCAN+rVV10", "starting_structure": "a calculated one from the Alexandria database"}, "ground_state": {"method": "r²SCAN+rVV10", "program": "our DFT code", "energy_above_hull_meV_per_atom": 14, "magnetic_order": "ferromagnetic", "kind_of_order_is_decided_in_this_method": false}, "notes_on_the_results": {"notes": ["Part of Pu 6d lies far down, among the s bands, which pull its lower mark down to −13.0 eV, and can pull its centre too, which comes out at −4.74 eV, so neither is given as a value.", "The remaining notes are on the crystal's structure and ground state.", "The ground state's moments on plutonium are the spins alone, without the orbital moments that spin–orbit coupling brings. The real moments on plutonium, and their order, may be quite different, or they may vanish.", "A distortion to a lower symmetry strains the crystal by up to 0.4% and shifts atoms by up to 0.01 Å, which is averaged out in the structure that is given."]}, "run_times": {"this_property": ["Our DFT code, r²SCAN+rVV10 single point with density of states (16 atoms, 105 k-points, 416-point k-mesh for the density of states, spin-polarised): 13 min on 16 vCPUs (Intel Xeon)."]}}